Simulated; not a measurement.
{"formula": "La6IrPd3", "space_group": "P2_1/c", "property": "electric field gradients and quadrupole couplings", "method": {"name": "r²SCAN", "program": "our DFT code", "known_error": "These runs use's own PAW data, which differ from the ground state's."}, "notes": ["The gradients are for atoms at rest. Vzz is the tensor's principal value of largest size. A coupling is the size of eQVzz/h, for the isotope's tabulated quadrupole moment Q (Stone, IAEA, INDC(NDS)-0833, 2021). A site's number counts its element's sites in the structure's order.", "Spin–orbit coupling is left out, which can move the gradients at and beside Ir. In our tests it moved some heavy elements' by next to nothing, and Bi's in Bi₂Se₃ by over half."], "caution": "Some of these results are doubtful; see the notes after them.", "structure": {"cell": {"a": 7.132, "b": 7.786, "c": 12.913, "beta": 122.22}, "sites": [["La", "4e", 0.0856, 0.0602, 0.2437], ["La", "4e", 0.2556, 0.6842, 0.0849], ["La", "4e", 0.3923, 0.1752, 0.0727], ["Ir", "2a", 0, 0, 0], ["Pd", "2d", 0.5, 0, 0.5], ["Pd", "4e", 0.3093, 0.1078, 0.762]], "relaxed_in": "r²SCAN", "starting_structure": "a calculated one from the Alexandria database"}, "values": {"sites": {"La1": {"Vzz_1e21_V_per_m2": 7.82, "asymmetry": 0.58, "isotope": "139La", "quadrupole_coupling_size_MHz": 39.0, "highest_NQR_line_MHz": 8.06}, "La2": {"Vzz_1e21_V_per_m2": -5.69, "asymmetry": 0.84, "isotope": "139La", "quadrupole_coupling_size_MHz": 28.4, "highest_NQR_line_MHz": 5.62}, "La3": {"Vzz_1e21_V_per_m2": 3.73, "asymmetry": 1.0, "isotope": "139La", "quadrupole_coupling_size_MHz": 18.6, "highest_NQR_line_MHz": 3.56}, "Ir": {"Vzz_1e21_V_per_m2": 14.3, "asymmetry": 0.27, "Vzz_axis": "at 13° to its shortest bond (to La)", "isotope": "191Ir", "quadrupole_coupling_size_MHz": 282, "highest_NQR_line_MHz": 143}, "Pd1": {"Vzz_1e21_V_per_m2": -7.61, "asymmetry": 0.61, "isotope": "105Pd", "quadrupole_coupling_size_MHz": 121, "highest_NQR_line_MHz": 34.3}, "Pd2": {"Vzz_1e21_V_per_m2": -7.53, "asymmetry": 0.76, "isotope": "105Pd", "quadrupole_coupling_size_MHz": 120, "highest_NQR_line_MHz": 33.1}}}, "ground_state": {"method": "r²SCAN", "program": "our DFT code", "energy_above_hull_meV_per_atom": 53, "magnetic_order": "none"}, "notes_on_the_results": {"notes": ["By Löwdin's projections in our DFT code, Ir's d orbitals hold 8.07 electrons, and dxy + dx²−y² − (dxz + dyz)/2 − dz² is +0.01, with z along the axis of Vzz. These counts move charge from anions to cations, so they compare only between sites with like neighbours, and to about 0.03 electron. A positive imbalance makes Vzz more positive, but uneven p orbitals, which aren't counted, often outweigh it.", "The gradient at Pd1 and Pd2 is what is left of large parts that cancel. In our repeats of gradients over 0.3 × 10²¹ V/m² that passed our other checks, our DFT code's and VASP's sizes differed by over a quarter at 3 of 36 sites of Pd.", "The gradient at Ir is less sure than the known error says.", "At La1, La2, La3, Pd1 and Pd2, a coarser mesh of k-points may change the gradient by up to a quarter, or by 0.04 × 10²¹ V/m² where it is small.", "Where the asymmetry is near 1, Vzz's sign and axis say little."]}, "run_times": {"this_property": ["Our DFT code, r²SCAN single point with electric field gradients (20 atoms, 336 k-points): 2.6 min on 16 vCPUs (Intel Xeon).", "Our DFT code, r²SCAN single point with electric field gradients on a coarser k-mesh as a check (20 atoms, 168 k-points): 2.9 min on 4 vCPUs (Intel Xeon).", "Our DFT code, r²SCAN single point (20 atoms, 168 k-points): 95 s on 16 vCPUs (Intel Xeon).", "Together these used 78 vCPU-minutes."]}}